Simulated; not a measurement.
{"formula": "Mg6Pd5In", "space_group": "Immm", "property": "orbital make-up of the electronic states", "method": {"name": "r²SCAN, with Löwdin's projections of the states", "program": "our DFT code", "known_error": "In our tests on 61 crystals, our DFT code and VASP agreed within 0.05 eV on a centre and 1 point on a share nine times in ten, but another choice of orbitals often changes a share by 10 to 60% of itself, and typically moves a centre by 0.1 eV, or by 0.3 for an early metal's d and 0.7 for a metal's p."}, "notes": ["Our DFT code projects the states on free atoms' orbitals, made orthogonal by Löwdin's method, and our own script averages over energy, so counts and shares are approximate.", "A shell's centre is the mean energy of the middle 80% of its filled states, over all its element's atoms, and its marks are the means around their 10% and 90% points. Its count includes its share of the bonds, so a formally empty shell has one too.", "Energies are from the Fermi level, and states are counted down to −12 eV, or −17 for In 5s and In 5p. A shell may have gaps between its marks, so its centre is a mean and needn't be a level. Weight in a distant band can pull a mark far out, and the centre too.", "Densities of states are of both spins, and are converged to about 5%, except beside narrow peaks and in dips. Those at the Fermi level are averaged over about 0.1 eV, so beside a steep edge they take in its tail.", "These states are calculated without spin–orbit coupling, which would split In 5p."], "caution": "Some of these results are doubtful; see the notes after them.", "values": {"filled_shells": {"Pd 4d": {"electrons_per_atom": 9.6, "centre_eV": -3.12, "lower_mark_eV": -4.2, "upper_mark_eV": -2.1}, "In 5s": {"electrons_per_atom": 1.5, "centre_eV": -5.94, "lower_mark_eV": -8.1, "upper_mark_eV": -1.1}, "In 5p": {"electrons_per_atom": 3.2, "centre_eV": -2.94, "lower_mark_eV": -5.6, "upper_mark_eV": -0.4}}, "states_at_the_fermi_level_per_eV_per_atom": 0.33, "mean_states_per_eV_per_atom_in_ranges_from_the_fermi_level": {"−1.5 to 0 eV": 0.33, "−0.3 to 0 eV": 0.35, "0 to 0.3 eV": 0.32, "0 to 1.5 eV": 0.28}, "shares_at_the_fermi_level_percent": {"Pd 4d": 21, "In 5p": 17, "In 5s": 3, "the rest": 60}, "states_at_the_fermi_level_per_eV_per_atom_of_its_element": {"Pd 4d": 0.17, "In 5s": 0.1, "In 5p": 0.65}}, "structure": {"cell": {"a": 4.499, "b": 6.571, "c": 13.496}, "sites": [["Mg", "4g", 0, 0.2251, 0], ["Mg", "8l", 0, 0.2629, 0.3257], ["Pd", "2b", 0, 0.5, 0.5], ["Pd", "4i", 0, 0, 0.1685], ["Pd", "4j", 0.5, 0, 0.3426], ["In", "2c", 0.5, 0.5, 0]], "relaxed_in": "r²SCAN", "starting_structure": "a calculated one from the Alexandria database"}, "ground_state": {"method": "r²SCAN", "program": "our DFT code", "energy_above_hull_meV_per_atom": 15, "magnetic_order": "none"}, "notes_on_the_results": {"notes": ["Within 1.5 eV of the Fermi level the density of states, per eV and atom and averaged over about 0.1 eV, is highest (0.44) at −0.75 eV. Within 1.5 eV of the Fermi level it is lowest (0.25) at the upper end of that range.", "The rest of the states lies in shells that aren't named, such as most elements' outer s, or in no orbital, as between the atoms. At the Fermi level it is so large that the named shells are a poor description. Most metals' empty p shells aren't projected on, so their neighbours' counts and shares take in part of that weight."]}, "run_times": {"this_property": ["Our DFT code, r²SCAN single point with density of states (12 atoms, 8×8×8 k-mesh, 15×15×15 k-mesh for the density of states): 54 s on 16 vCPUs (AMD EPYC)."]}}